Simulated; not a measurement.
{"material": "amorphous SiO₂/largely crystalline HfO₂ with an oxide layer of 75% Y and 25% Li", "family": "dipole layers between amorphous silica and largely crystalline hafnia", "design": {"dopant": "Li", "codopant": "Y", "share": 75}, "added_cations_1e14_per_cm2": {"Li": 1.81, "Y": 5.44}, "method": "Learned potentials made this structure. NEP89 quenched the two films, and PET-MAD relaxed them, and then, with every mass set to 25 u, melted the middle of the stack at 5000 K, held it at 3200 K for 4.5 ps, cooled it to 1400 K in 9 ps and then to 100 K, and relaxed it. r²SCAN at 500 eV (PAW, Γ point, dipole correction) then relaxed it for up to 12 steps, towards 0.12 eV/Å. Atoms tagged 0 stayed where the potentials put them, and those tagged 2 moved as one body. The undoped stacks' and crystalline oxides' values were calculated beforehand in the DFT code, with the same PAW files. A threshold shift is the vacuum step of a blank, which is the same stack with a layer of HfO₂, less this stack's.", "check_against_measurements": "This method missed its check: for six elements, differences between mean shifts were 0.32 V off, where 0.25 was allowed and predicting no change gives 0.44. That supports a large change's direction, and not its size. The other quantities are unchecked. No measured shift was compared for Li. Measured with Y alone, in other stacks: −0.14 V for 0.1 nm of its oxide, and −0.22 V for 0.7 nm (Zheng et al., IEEE Transactions on Electron Devices, 2022).", "limits": "There is no silicon channel, gate metal or fixed charge, and the layer was put at the interface by hand. The potentials have no explicit long-range electrostatics. PET-MAD's energies favour large dipoles more than r²SCAN's do, so it probably exaggerates differences between layers. The slab's free faces can set its gap. The melt's height is fixed by an assumed volume for each oxide, which the added thickness mostly repeats.", "note": "This is one small glass. Its step scatters from glass to glass by 0.6 to 1.2 V, depending on the layer, so only the mean of many is a prediction. A state's shares are as the DFT code divides it among the atoms, and another division would give other shares.", "zero_of_the_shifts": "The blank only adds HfO₂ to HfO₂, which should shift nothing, yet its vacuum step lies 0.26 ± 0.05 V from that of the stack with no layer, for an unknown cause. So the zero of these shifts is unsure by about that much, and those from the blank were mostly more negative than the measured ones.", "threshold_shift_of_all_cells_V": {"mean": -0.529, "standard_error": 0.073, "cells": 128, "mean_from_the_stack_with_no_layer": -0.265}, "r2SCAN": {"vacuum_step_hafnia_less_silica_eV": -0.535, "slab_gap_eV": 4.345, "highest_filled_state_shares": {"O": 0.95, "Si": 0.0, "Hf": 0.05, "Y": 0.0, "Li": 0.0}, "lowest_empty_state_shares": {"O": 0.64, "Si": 0.19, "Hf": 0.02, "Y": 0.14, "Li": 0.02}, "threshold_shift_V": -1.083, "largest_force_left_eV_per_angstrom": 0.106, "dopants": {"Li": {"effective_coordination_number": 2.99, "oxygen_bond_angstrom": 1.991, "share_of_its_oxygens_on_Si": 0.43, "share_of_its_oxygens_on_Hf": 0.57}, "Y": {"effective_coordination_number": 4.6, "oxygen_bond_angstrom": 2.232, "share_of_its_oxygens_on_Si": 0.45, "share_of_its_oxygens_on_Hf": 0.55}}, "Si_O_Si_bridges": 43, "oxygens_on_one_Si": 10, "O_O_bonds": 0}, "structure_from_the_learned_potentials": {"cell_angstrom": [10.5, 10.5, 29.0], "elements": "O O O O Si O Si O O O O O Si O O Si Si Si O Si Si O O O Si O Si O O Si O O O Si O O O O O Si Si O O Si O O O O O Si Si O O O O O O Si Si O Si O O O Si Si O O Si O O Si O O Hf Hf O O O O O O O O O Hf Hf O Hf O Hf Hf Hf Hf O O Hf O Hf O O O O O O O O Hf Hf O Hf Hf Hf O O O Hf O O O O O O Hf O Hf O O O O O O Hf Hf O O O Hf O O O O Hf Hf Y O O Li Y O Y O O O O O Y O O Y Li Y", "tags": "101100001101111010111001000011101101111100010001011101000000111001010010112112121122211212111222212212111212222211222221211211111212212111122212111111111111111111", "positions_angstrom": [[2.71, 9.899, 11.594], [8.443, 6.073, 7.988], [2.891, 5.647, 13.189], [7.759, 3.517, 14.274], [9.724, 2.888, 8.469], [2.887, 0.908, 8.173], [4.263, 3.494, 7.141], [10.034, 6.24, 5.978], [0.898, 8.908, 10.241], [5.643, 10.011, 12.099], [4.219, 4.968, 6.474], [0.713, 5.443, 11.41], [3.498, 1.777, 9.431], [5.996, 6.505, 9.671], [1.467, 7.725, 12.474], [7.697, 0.242, 5.999], [1.989, 0.856, 11.934], [8.454, 5.959, 6.354], [4.784, 0.991, 9.996], [2.601, 2.267, 14.55], [3.737, 5.087, 14.485], [3.634, 6.554, 8.336], [2.22, 6.694, 6.172], [6.804, 2.499, 11.485], [1.938, 1.7, 7.087], [7.77, 4.581, 5.764], [6.352, 8.117, 6.258], [4.83, 7.526, 6.114], [8.704, 6.174, 10.483], [5.446, 10.114, 10.513], [7.272, 4.22, 9.562], [3.028, 2.708, 6.385], [8.927, 8.824, 9.19], [9.866, 5.0, 10.639], [8.655, 2.882, 7.282], [8.912, 2.073, 9.674], [8.135, 0.396, 13.069], [3.131, 1.478, 15.885], [2.453, 1.866, 10.694], [7.933, 3.086, 10.564], [7.491, 9.409, 8.642], [9.236, 10.458, 5.555], [0.541, 7.594, 8.072], [2.149, 8.432, 11.207], [6.641, 9.567, 5.526], [3.904, 3.24, 8.734], [10.012, 4.357, 9.104], [6.976, 10.05, 10.004], [6.643, 8.289, 7.841], [4.482, 7.275, 9.573], [7.524, 5.829, 9.373], [5.767, 1.176, 14.091], [7.672, 0.173, 7.633], [3.257, 7.322, 10.697], [0.144, 10.117, 7.84], [0.609, 8.67, 5.671], [5.844, 3.1, 6.97], [0.024, 8.908, 8.92], [0.727, 7.261, 6.472], [7.322, 1.73, 5.446], [1.355, 6.123, 12.799], [0.411, 0.9, 12.254], [1.067, 2.684, 14.661], [1.306, 0.767, 5.915], [0.179, 10.134, 6.21], [6.619, 10.408, 13.401], [0.671, 2.4, 7.888], [6.341, 9.256, 14.489], [3.73, 6.478, 6.738], [7.495, 7.1, 5.712], [4.776, 8.883, 9.658], [7.357, 3.101, 6.353], [4.84, 5.281, 19.783], [2.246, 3.482, 17.795], [7.276, 7.04, 23.125], [0.992, 3.511, 19.463], [2.17, 5.26, 19.597], [8.424, 1.79, 23.553], [9.439, 5.327, 16.234], [8.75, 3.542, 21.74], [7.354, 1.878, 19.3], [10.108, 8.807, 19.855], [3.174, 5.286, 23.551], [0.776, 3.537, 21.548], [0.737, 8.79, 23.506], [1.047, 0.054, 19.555], [8.952, 1.66, 17.979], [8.425, 8.788, 23.554], [6.208, 3.608, 19.287], [6.025, 3.542, 21.541], [3.489, 8.697, 18.088], [3.514, 1.866, 18.163], [1.056, 7.012, 19.517], [7.276, 3.54, 23.127], [3.18, 8.794, 23.55], [5.984, 8.792, 23.495], [4.616, 8.792, 22.02], [9.597, 1.607, 16.005], [9.868, 8.791, 22.031], [3.179, 1.791, 23.549], [7.375, 5.305, 19.677], [3.496, 3.54, 21.732], [7.743, 10.434, 17.74], [4.91, 0.002, 17.694], [10.212, 8.724, 16.192], [3.5, 7.041, 21.74], [4.77, 3.554, 17.817], [4.615, 1.792, 22.02], [7.279, 0.039, 23.127], [0.735, 1.792, 23.508], [9.867, 1.791, 22.032], [2.029, 3.539, 23.13], [6.282, 0.015, 19.284], [2.968, 9.034, 16.064], [8.748, 7.043, 21.735], [5.979, 5.291, 23.497], [2.029, 7.04, 23.131], [6.026, 7.039, 21.539], [0.778, 7.043, 21.546], [5.369, 5.198, 14.39], [3.499, 0.043, 21.733], [2.236, 7.017, 17.795], [4.862, 1.761, 19.769], [2.034, 0.04, 23.132], [2.165, 8.754, 19.659], [8.932, 8.738, 18.08], [2.182, 1.83, 19.734], [10.117, 1.726, 19.871], [7.427, 3.942, 17.515], [0.732, 5.295, 23.499], [7.656, 6.997, 17.706], [8.422, 5.293, 23.55], [4.613, 5.29, 22.022], [6.236, 7.051, 19.34], [5.983, 1.793, 23.494], [4.873, 8.837, 19.78], [10.167, 5.254, 19.944], [8.904, 5.289, 18.286], [10.264, 0.054, 17.998], [8.752, 0.04, 21.741], [0.778, 0.039, 21.551], [6.027, 0.04, 21.54], [3.522, 5.271, 18.039], [9.863, 5.294, 22.026], [5.889, 3.141, 13.306], [2.334, 0.104, 17.961], [0.414, 5.932, 14.046], [9.274, 0.118, 11.552], [0.668, 6.773, 16.013], [3.073, 5.455, 15.897], [0.994, 10.443, 16.167], [9.105, 3.819, 11.517], [7.397, 8.759, 19.548], [10.168, 6.959, 18.092], [3.685, 3.433, 14.192], [4.8, 7.03, 17.861], [4.693, 10.24, 15.489], [2.81, 1.206, 13.319], [10.025, 3.49, 18.058], [9.433, 2.102, 13.865], [0.18, 3.5, 16.234], [7.371, 5.112, 15.642]]}, "structure_after_r2SCAN": {"cell_angstrom": [10.5, 10.5, 29.0], "elements": "O O O O Si O Si O O O O O Si O O Si Si Si O Si Si O O O Si O Si O O Si O O O Si O O O O O Si Si O O Si O O O O O Si Si O O O O O O Si Si O Si O O O Si Si O O Si O O Si O O Hf Hf O O O O O O O O O Hf Hf O Hf O Hf Hf Hf Hf O O Hf O Hf O O O O O O O O Hf Hf O Hf Hf Hf O O O Hf O O O O O O Hf O Hf O O O O O O Hf Hf O O O Hf O O O O Hf Hf Y O O Li Y O Y O O O O O Y O O Y Li Y", "tags": "101100001101111010111001000011101101111100010001011101000000111001010010112112121122211212111222212212111212222211222221211211111212212111122212111111111111111111", "positions_angstrom": [[2.687, 9.901, 11.468], [8.443, 6.073, 7.988], [2.724, 5.55, 13.053], [7.464, 3.422, 14.132], [9.724, 2.888, 8.469], [2.887, 0.908, 8.173], [4.263, 3.494, 7.141], [10.034, 6.24, 5.978], [0.879, 8.826, 10.236], [5.519, 9.855, 12.036], [4.219, 4.968, 6.474], [0.685, 5.525, 11.262], [3.471, 1.782, 9.433], [5.979, 6.514, 9.658], [1.471, 7.746, 12.479], [7.697, 0.242, 5.999], [1.84, 0.79, 11.816], [8.454, 5.959, 6.354], [4.754, 1.0, 10.012], [2.271, 2.185, 14.436], [3.492, 4.941, 14.353], [3.634, 6.554, 8.336], [2.22, 6.694, 6.172], [6.837, 2.406, 11.461], [1.938, 1.7, 7.087], [7.77, 4.581, 5.764], [6.352, 8.117, 6.258], [4.83, 7.526, 6.114], [8.646, 6.18, 10.476], [5.383, 10.082, 10.466], [7.236, 4.215, 9.557], [3.028, 2.708, 6.385], [8.925, 8.84, 9.2], [9.816, 5.018, 10.608], [8.655, 2.882, 7.282], [8.905, 2.078, 9.649], [7.951, 0.2, 13.073], [2.749, 1.378, 15.768], [2.395, 1.872, 10.666], [7.919, 3.068, 10.539], [7.491, 9.409, 8.642], [9.236, 10.458, 5.555], [0.541, 7.594, 8.072], [2.15, 8.407, 11.187], [6.641, 9.567, 5.526], [3.904, 3.24, 8.734], [10.012, 4.357, 9.104], [6.928, 10.03, 9.991], [6.643, 8.289, 7.841], [4.469, 7.28, 9.561], [7.492, 5.822, 9.361], [5.54, 1.058, 13.979], [7.672, 0.173, 7.633], [3.285, 7.316, 10.713], [0.144, 10.117, 7.84], [0.609, 8.67, 5.671], [5.844, 3.1, 6.97], [0.024, 8.908, 8.92], [0.727, 7.261, 6.472], [7.322, 1.73, 5.446], [1.241, 6.134, 12.7], [0.252, 0.756, 12.029], [0.752, 2.656, 14.442], [1.306, 0.767, 5.915], [0.179, 10.134, 6.21], [6.418, 10.266, 13.389], [0.671, 2.4, 7.888], [6.033, 9.137, 14.462], [3.73, 6.478, 6.738], [7.495, 7.1, 5.712], [4.718, 8.895, 9.549], [7.357, 3.101, 6.353], [4.413, 5.105, 19.565], [1.796, 3.325, 17.581], [6.827, 6.851, 22.905], [0.56, 3.339, 19.257], [1.736, 5.086, 19.401], [7.974, 1.602, 23.333], [9.119, 5.149, 16.036], [8.301, 3.353, 21.52], [6.925, 1.713, 19.066], [9.666, 8.637, 19.638], [2.724, 5.098, 23.331], [0.327, 3.349, 21.327], [0.288, 8.601, 23.286], [0.603, -0.132, 19.338], [8.537, 1.472, 17.78], [7.976, 8.6, 23.333], [5.787, 3.431, 19.069], [5.575, 3.354, 21.32], [3.061, 8.532, 17.88], [3.07, 1.692, 17.962], [0.626, 6.842, 19.314], [6.827, 3.352, 22.907], [2.73, 8.605, 23.33], [5.534, 8.603, 23.274], [4.166, 8.604, 21.8], [9.298, 1.461, 15.804], [9.418, 8.602, 21.811], [2.729, 1.602, 23.329], [6.955, 5.131, 19.48], [3.046, 3.352, 21.512], [7.31, 10.268, 17.526], [4.476, -0.186, 17.463], [9.768, 8.54, 15.976], [3.05, 6.852, 21.52], [4.334, 3.368, 17.626], [4.166, 1.604, 21.8], [6.83, -0.15, 22.906], [0.285, 1.603, 23.288], [9.418, 1.603, 21.812], [1.58, 3.35, 22.91], [5.839, -0.158, 19.058], [2.533, 8.882, 15.832], [8.299, 6.855, 21.515], [5.529, 5.103, 23.277], [1.58, 6.852, 22.911], [5.576, 6.85, 21.318], [0.328, 6.855, 21.326], [5.112, 5.059, 14.231], [3.049, -0.146, 21.513], [1.811, 6.844, 17.592], [4.435, 1.556, 19.55], [1.584, -0.149, 22.912], [1.734, 8.578, 19.448], [8.491, 8.562, 17.861], [1.736, 1.654, 19.522], [9.668, 1.525, 19.643], [6.991, 3.806, 17.299], [0.282, 5.106, 23.278], [7.221, 6.785, 17.456], [7.972, 5.104, 23.33], [4.163, 5.101, 21.802], [5.806, 6.865, 19.12], [5.534, 1.605, 23.274], [4.436, 8.67, 19.554], [9.738, 5.075, 19.734], [8.49, 5.111, 18.1], [9.823, -0.148, 17.771], [8.302, -0.148, 21.52], [0.328, -0.149, 21.331], [5.577, -0.149, 21.32], [3.105, 5.092, 17.86], [9.414, 5.105, 21.806], [5.643, 3.007, 13.159], [1.892, -0.077, 17.749], [0.188, 5.924, 13.842], [9.109, -0.175, 11.596], [0.283, 6.634, 15.851], [2.791, 5.298, 15.738], [0.548, 10.248, 15.941], [9.071, 3.833, 11.492], [6.958, 8.568, 19.304], [9.725, 6.795, 17.902], [3.405, 3.298, 14.057], [4.369, 6.862, 17.661], [4.254, 10.101, 15.258], [2.547, 1.064, 13.273], [9.576, 3.31, 17.87], [9.13, 2.057, 13.705], [-0.162, 3.352, 16.097], [7.037, 5.05, 15.48]]}, "run_times": ["melt and quench of 2 cells with the learned potential PET-MAD, 64 runs (162 atoms): 1,920 to 5,790 s each on 4 vCPUs (AMD EPYC, Intel Xeon).", "r²SCAN relaxation, 128 runs (162 atoms): 92 to 1,271 s each on 16 vCPUs (AMD EPYC, Intel Xeon).", "HSE06 single point, 4 runs (162 atoms): 438 to 804 s each on 16 vCPUs (AMD EPYC, Intel Xeon)."]}